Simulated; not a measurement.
{"formula": "Lu2Si2O7", "space_group": "P2_1/c", "property": "orbital make-up of the electronic states", "method": {"name": "r²SCAN, with Löwdin's projections of the states", "program": "our DFT code", "known_error": "In our tests on 61 crystals, our DFT code and VASP agreed within 0.05 eV on a centre and 1 point on a share nine times in ten, but another choice of orbitals often changes a share by 10 to 60% of itself, and typically moves a centre by 0.1 eV, or by 0.3 for an early metal's d and 0.7 for a metal's p."}, "notes": ["Our DFT code projects the states on free atoms' orbitals, made orthogonal by Löwdin's method, and our own script averages over energy, so counts and shares are approximate.", "A shell's centre is the mean energy of the middle 80% of its filled states, over all its element's atoms, and its marks are the means around their 10% and 90% points. Its count includes its share of the bonds, so a formally empty shell has one too.", "What a shell has below the lowest energy that is counted, as in the 2s bands of N, O and F, is left out, so its count can be short.", "Energies are from the valence-band top, and states are counted down to −12 eV. A shell may have gaps between its marks, so its centre is a mean and needn't be a level. Weight in a distant band can pull a mark far out, and the centre too.", "The shares of the highest filled and the lowest empty state are means over any states that are degenerate with them. Those within 0.3 eV can differ, since a flatter band nearby can outweigh that state.", "The d shell of Lu is wide enough to take in part of the neighbours' states, so its weight in the filled states can be too high.", "r²SCAN puts Lu's filled 4f levels too high, so their centre is too shallow, and their share of the highest filled states can be too high.", "These states are calculated without spin–orbit coupling, which would split Lu 4f.", "The remaining notes are on the crystal's structure and ground state.", "The gap in r²SCAN is typically 20 to 30% too narrow, by our tests."], "caution": "Some of these results are doubtful; see the notes after them.", "values": {"filled_shells": {"Lu 5d": {"electrons_per_atom": 1.1, "centre_eV": -2.87, "lower_mark_eV": -5.0, "upper_mark_eV": -0.9}, "Lu 4f": {"electrons_per_atom": 14.0, "centre_eV": -1.46, "lower_mark_eV": -1.9, "upper_mark_eV": -1.0}, "Si 3p": {"electrons_per_atom": 0.9, "centre_eV": -4.09, "lower_mark_eV": -6.1, "upper_mark_eV": -2.1}, "O 2p": {"electrons_per_atom": 5.1, "centre_eV": -2.37, "lower_mark_eV": -5.2, "upper_mark_eV": -0.4}}, "shares_within_0.3_eV_of_the_valence_band_top_percent": {"O 2p": 85, "Lu 4f": 12, "Lu 5d": 2, "the rest": 1}, "shares_within_0.3_eV_of_the_conduction_band_bottom_percent": {"Lu 5d": 12, "O 2p": 3, "Si 3p": 3, "the rest": 82}, "shares_of_the_highest_filled_state_percent": {"O 2p": 87, "Lu 4f": 10, "Lu 5d": 1, "the rest": 1}, "shares_of_the_lowest_empty_state_percent": {"Lu 5d": 10, "Si 3p": 2, "O 2p": 1, "the rest": 87}}, "structure": {"cell": {"a": 4.703, "b": 10.629, "c": 5.492, "beta": 96.25}, "sites": [["Lu", "4e", 0.3912, 0.1512, 0.5925], ["Si", "4e", 0.1396, 0.613, 0.3534], ["O", "2a", 0, 0, 0], ["O", "4e", 0.1198, 0.2045, 0.2567], ["O", "4e", 0.2958, 0.5504, 0.1301], ["O", "4e", 0.3779, 0.684, 0.5412]], "relaxed_in": "r²SCAN", "starting_structure": "a calculated one from the Open Quantum Materials Database"}, "ground_state": {"method": "r²SCAN", "program": "our DFT code", "energy_above_hull_meV_per_atom": 0, "magnetic_order": "none"}, "notes_on_the_results": {"notes": ["The rest of the states lies in shells that aren't named, such as most elements' outer s, or in no orbital, as between the atoms. At the conduction-band bottom it is so large that the named shells are a poor description. Most metals' empty p shells aren't projected on, so their neighbours' counts and shares take in part of that weight."]}, "run_times": {"this_property": ["Our DFT code, r²SCAN single point with density of states (22 atoms, 90 k-points, 720-point k-mesh for the density of states): 50 s on 16 vCPUs (AMD EPYC)."]}}